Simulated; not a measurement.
{"formula": "Y2PtAu3Al4", "space_group": "P-4m2", "property": "Mössbauer parameters", "of": {"nucleus": "197Au"}, "method": {"name": "r²SCAN", "program": "dft", "known_error": "Those of linear gold(I) were 11 to 38% too small, and those of square-planar gold(III) up to 1.9 mm/s off, most of all where the measured one is near zero."}, "notes": ["Spin–orbit coupling is left out, which can move the gradients at and beside Pt and Au. In our tests it moved some heavy elements' by next to nothing, and Bi's in Bi₂Se₃ by over half.", "The line was fitted to shifts from −1.47 to +2.45 mm/s, so one outside that range may be further off."], "caution": "Some of these results are doubtful; see the notes after them.", "structure": {"cell": {"a": 4.283, "c": 10.442}, "sites": [["Y", "2g", 0, 0.5, 0.2465], ["Pt", "1a", 0, 0, 0], ["Au", "1b", 0.5, 0.5, 0], ["Au", "2g", 0, 0.5, 0.6366], ["Al", "1c", 0.5, 0.5, 0.5], ["Al", "1d", 0, 0, 0.5], ["Al", "2g", 0, 0.5, 0.8731]], "relaxed_in": "r²SCAN", "starting_structure": "a calculated one from the Alexandria database"}, "values": {"sites": {"Au1": {"isomer_shift_mm_per_s": null, "quadrupole_splitting_mm_per_s": -0.23, "Vzz_1e21_V_per_m2": -2.13, "asymmetry": 0, "Vzz_axis": "along c"}, "Au2": {"isomer_shift_mm_per_s": null, "quadrupole_splitting_mm_per_s": 0.72, "Vzz_1e21_V_per_m2": 6.69, "asymmetry": 0.23, "Vzz_axis": "along c (towards a neighbouring Al)"}}}, "ground_state": {"method": "r²SCAN", "program": "dft", "energy_above_hull_meV_per_atom": 31, "magnetic_order": "none"}, "notes_on_the_results": {"notes": ["The parameters are for atoms at rest. Velocities are for the γ ray of 77.3 keV. The splitting has the sign of eQVzz, for the ground level's tabulated quadrupole moment Q of +547 mb (Stone, IAEA, INDC(NDS)-0833, 2021). A site's number counts its element's sites in the structure's order.", "At Au1 the isomer shift comes out as +3.95 mm/s.", "At Au1, a coarser mesh of k-points changes the quadrupole splitting by 0.02 mm/s.", "At Au2 the isomer shift comes out as +5.63 mm/s.", "At Au2, a coarser mesh of k-points changes the quadrupole splitting by 0.04 mm/s.", "By Löwdin's projections in the DFT code, Au1's d orbitals hold 9.57 electrons, and dxy + dx²−y² − (dxz + dyz)/2 − dz² is +0.01, with z along the axis of Vzz; Au2's d orbitals hold 9.54 electrons, and dxy + dx²−y² − (dxz + dyz)/2 − dz² is 0.00, with z along the axis of Vzz. These counts move charge from anions to cations, so they compare only between sites with like neighbours, and to about 0.03 electron. A positive imbalance makes Vzz more positive, but uneven p orbitals, which aren't counted, often outweigh it.", "The isomer shift is against a source in Pt, from the density at the nucleus by a straight line that is fitted to the measured shifts of 12 sites. It misses those by nearly a fifth of their range, so the shift isn't given as a value."]}, "run_times": {"this_property": ["r²SCAN single point with electric field gradients (10 atoms, 2,048 k-points): 74 s on 4 vCPUs (Intel Xeon).", "r²SCAN single point with electric field gradients on a coarser k-mesh as a check (10 atoms, 968 k-points): 69 s on 4 vCPUs (Intel Xeon).", "r²SCAN single point (10 atoms, 486 k-points): 31 s on 4 vCPUs (AMD EPYC).", "Together these used 12 vCPU-minutes."]}}